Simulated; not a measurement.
{"formula": "(NH4)2ReCl6", "space_group": "Fm-3m", "property": "orbital make-up of the electronic states", "method": {"name": "r²SCAN+rVV10, with Löwdin's projections of the states", "program": "our DFT code", "known_error": "In our tests on 61 crystals, our DFT code and VASP agreed within 0.05 eV on a centre and 1 point on a share nine times in ten, but another choice of orbitals often changes a share by 10 to 60% of itself, and typically moves a centre by 0.1 eV, or by 0.3 for an early metal's d and 0.7 for a metal's p."}, "notes": ["Our DFT code projects the states on free atoms' orbitals, made orthogonal by Löwdin's method, and our own script averages over energy, so counts and shares are approximate.", "A shell's centre is the mean energy of the middle 80% of its filled states, over all its element's atoms, and its marks are the means around their 10% and 90% points. Its count includes its share of the bonds, so a formally empty shell has one too.", "What a shell has below the lowest energy that is counted, as in the 2s bands of N, O and F, is left out, so its count can be short.", "Energies are from the valence-band top, and states are counted down to −12 eV. A shell may have gaps between its marks, so its centre is a mean and needn't be a level. Weight in a distant band can pull a mark far out, and the centre too.", "The shares of the highest filled and the lowest empty state are means over any states that are degenerate with them. Those within 0.3 eV can differ, since a flatter band nearby can outweigh that state.", "The rest of the states lies in shells that aren't named, such as most elements' outer s, or in no orbital, as between the atoms. Most metals' empty p shells aren't projected on, so their neighbours' counts and shares take in part of that weight.", "These states are calculated without spin–orbit coupling, which would split Re 5d.", "The remaining notes are on the crystal's structure and ground state.", "Without a U, the gap in r²SCAN+rVV10 of a compound with moments on an open d shell can be several times too narrow.", "The magnetic orders were compared without spin–orbit coupling, which is strong on Re, and can change which is lowest.", "r²SCAN+rVV10 can choose the wrong magnetic order, or give one to a crystal that really has none."], "values": {"filled_shells": {"N 2p": {"electrons_per_atom": 4.2, "centre_eV": -8.81, "lower_mark_eV": -8.9, "upper_mark_eV": -8.7}, "H 1s": {"electrons_per_atom": 0.4, "centre_eV": -8.81, "lower_mark_eV": -8.9, "upper_mark_eV": -8.1}, "Re 5d": {"electrons_per_atom": 4.9, "centre_eV": -3.14, "lower_mark_eV": -4.9, "upper_mark_eV": -0.3}, "Cl 3p": {"electrons_per_atom": 5.5, "centre_eV": -2.9, "lower_mark_eV": -4.8, "upper_mark_eV": -1.5}}, "shares_within_0.3_eV_of_the_valence_band_top_percent": {"Re 5d": 55, "Cl 3p": 43, "the rest": 1}, "shares_within_0.3_eV_of_the_conduction_band_bottom_percent": {"Re 5d": 76, "Cl 3p": 19, "H 1s": 1, "the rest": 3}, "shares_of_the_highest_filled_state_percent": {"Re 5d": 53, "Cl 3p": 46, "the rest": 1}, "shares_of_the_lowest_empty_state_percent": {"Re 5d": 78, "Cl 3p": 15, "H 1s": 2, "the rest": 5}}, "structure": {"cell": {"a": 9.774}, "sites": [["N", "8c", 0.25, 0.25, 0.25], ["H", "32f", 0.3106, 0.3106, 0.3106], ["Re", "4a", 0, 0, 0], ["Cl", "24e", 0.2416, 0, 0]], "relaxed_in": "r²SCAN+rVV10", "starting_structure": "a calculated one from the Materials Project"}, "ground_state": {"method": "r²SCAN+rVV10", "program": "our DFT code", "energy_above_hull_meV_per_atom": 0, "magnetic_order": "antiferromagnetic"}, "run_times": {"this_property": ["Our DFT code, r²SCAN+rVV10 single point with density of states (34 atoms, 48 k-points, 384-point k-mesh for the density of states, spin-polarised): 33 s on 16 vCPUs (AMD EPYC)."]}}